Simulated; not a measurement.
{"formula": "ZrTi2Ni4Sb4", "space_group": "I-42m", "property": "Seebeck coefficient against doping and temperature", "of": {"carriers": "holes"}, "method": {"name": "Boltzmann equation at a constant relaxation time, on r²SCAN's bands with spin–orbit coupling", "program": "The DFT code and BoltzTraP2 26.3.1", "known_error": "In our tests on 18 doped crystals with gaps under 1 eV in r²SCAN, it missed 76 measured coefficients by 24 μV/K in the median, and nine in ten by under 100."}, "notes": ["BoltzTraP2 interpolated the bands from 232 k-points that symmetry leaves distinct, and misses further points near the edges by about 1 meV.", "In an intermetallic compound of a transition metal, HSE06 can make the gap far too wide.", "Each mass is that of one parabolic band with as many holes and the same conductivity or Seebeck coefficient. Those are of the holes alone, and count the undoped crystal's own among them.", "The values without an axis are for grains of all orientations side by side.", "While one sign of carrier conducts, the coefficient depends on how the relaxation time changes with energy, and not on its length. The second set of values has scattering in proportion to the density of states, which in doped crystals missed measurements by more, nearly always falling short, and sometimes had the wrong sign.", "Doping only moves the Fermi level in the static crystal's bands, which is crude at 10²¹ per cm³. Phonon drag and polarons are left out, and whether the crystal can be so doped or so heated isn't calculated."], "caution": "Some of these results are doubtful; see the notes after them.", "values": {"net_doping_per_cm3": [1e+18, 1e+19, 1e+20, 1e+21], "seebeck_coefficient_microvolt_per_K": {"300 K": [706, 508, 311, 128], "600 K": [687, 585, 388, 195], "900 K": [-98, 278, 422, 232]}, "seebeck_coefficient_with_scattering_by_density_of_states_microvolt_per_K": {"300 K": [656, 458, 263, 81], "600 K": [429, 534, 341, 150], "900 K": [-370, -98, 366, 196]}, "seebeck_coefficient_by_axis_microvolt_per_K": {"a": {"300 K": [702, 504, 307, 122], "600 K": [719, 580, 383, 191], "900 K": [15, 360, 422, 231]}, "c": {"300 K": [718, 520, 324, 142], "600 K": [618, 595, 399, 205], "900 K": [-236, 140, 421, 235]}}, "conductivity_over_relaxation_time_1e18_per_ohm_m_s": {"300 K": [0.02, 0.2, 2.0, 18], "600 K": [0.016, 0.15, 1.5, 14], "900 K": [0.17, 0.19, 1.2, 11]}, "conductivity_over_relaxation_time_by_axis_1e18_per_ohm_m_s": {"a": {"300 K": [0.022, 0.22, 2.2, 19], "600 K": [0.017, 0.16, 1.6, 14], "900 K": [0.14, 0.18, 1.2, 11]}, "c": {"300 K": [0.016, 0.16, 1.6, 16], "600 K": [0.016, 0.14, 1.3, 13], "900 K": [0.23, 0.21, 1.1, 10]}}, "undoped_seebeck_coefficient_microvolt_per_K": {"600 K": -120, "900 K": -146}, "undoped_seebeck_coefficient_with_scattering_by_density_of_states_microvolt_per_K": {"600 K": -534, "900 K": -388}, "undoped_seebeck_coefficient_by_axis_microvolt_per_K": {"a": {"600 K": 99, "900 K": -38}, "c": {"600 K": -362, "900 K": -273}}, "undoped_conductivity_over_relaxation_time_1e18_per_ohm_m_s": {"600 K": 0.0075, "900 K": 0.18}, "undoped_conductivity_over_relaxation_time_by_axis_1e18_per_ohm_m_s": {"a": {"600 K": 0.0059, "900 K": 0.14}, "c": {"600 K": 0.011, "900 K": 0.24}}, "undoped_carriers_of_each_sign_per_cm3": {"600 K": 2e+17, "900 K": 5.4e+18}, "fermi_level_below_the_valence_band_top_eV": {"300 K": [-0.15, -0.09, -0.03, 0.05], "600 K": [-0.36, -0.24, -0.12, 0.01], "900 K": [-0.45, -0.4, -0.23, -0.05]}, "conductivity_mass_in_electron_masses": {"300 K": [1.4, 1.4, 1.4, 1.6], "600 K": [1.9, 1.9, 1.9, 2.1], "900 K": [2.4, 2.4, 2.5, 2.6]}, "seebeck_mass_in_electron_masses": {"300 K": [5.2, 5.2, 5.2, 4.9], "600 K": [4.8, 4.8, 4.7, 4.6], "900 K": [4.4, 4.4, 4.3, 4.2]}, "highest_power_factor_over_relaxation_time_1e10_W_per_m_K2_s": {"300 K": 31, "600 K": 52, "900 K": 58}, "doping_at_that_power_factor_per_cm3": {"300 K": 6e+20, "600 K": 1e+21, "900 K": 1e+21}, "seebeck_coefficient_at_that_power_factor_microvolt_per_K": {"300 K": 161, "600 K": 195, "900 K": 232}, "gap_of_these_bands_eV": 0.81}, "structure": {"cell": {"a": 5.954, "c": 11.733}, "sites": [["Zr", "2a", 0, 0, 0], ["Ti", "4d", 0, 0.5, 0.25], ["Ni", "8i", 0.2408, 0.2408, 0.1328], ["Sb", "4c", 0, 0.5, 0], ["Sb", "4e", 0, 0, 0.2635]], "relaxed_in": "r²SCAN", "starting_structure": "a calculated one from the Open Quantum Materials Database"}, "ground_state": {"method": "r²SCAN", "program": "dft", "energy_above_hull_meV_per_atom": 11, "magnetic_order": "none"}, "notes_on_the_results": {"notes": ["The undoped crystal's own electrons and holes change the coefficient by 10 μV/K or more up to 10¹⁸ per cm³ at 600 K and up to 10¹⁹ at 900 K, and the second set's often at heavier doping and lower temperature too. Those values, of which some even have their sign reversed, hang on the gap, and on giving electrons and holes the same relaxation time. HSE06 gives these bands a gap of 0.92 eV.", "The bands have a gap of 0.81 eV, against a gap of 0.84 eV without spin–orbit coupling.", "Within 0.3 eV of their top, the valence bands have maxima at Γ (one valley, shared by 2 bands), at the zone-boundary point k = (0.5, 0.5, 0) (one valley, 0.01 eV lower), at Γ (one valley, 0.06 eV lower), at the zone-boundary point k = (0.5, 0.5, 0) (2 valleys, 0.13 eV lower) and further off at other points. Here k is in the reciprocal axes of the conventional cell. Valleys with a barrier of under 15 meV between them count as one.", "The undoped values hang on the gap, and the coefficient above all on the assumption that electrons and holes have the same relaxation time. At 300 K the gap is too wide for the sums to give them.", "The highest power factor is sought among the dopings of 10¹⁷ to 10²¹ per cm³ that give the coefficient the carriers' own sign, and leave the Fermi level within 0.5 eV of the gap. At 600 and 900 K it is still rising at one of those limits.", "The remaining notes are on the crystal's structure and ground state.", "Without spin–orbit coupling, a narrow gap in r²SCAN of a compound of Sb, Te, Hg or Tl can be too wide as well as too narrow."]}, "run_times": {"this_property": ["r²SCAN+SOC single point with band energies, 3 runs (11 atoms, 5×5×5 k-mesh): from 22 s (bands at 27 k-points) to 82 s (bands at 113 k-points) on 16 vCPUs, summing to 3.1 min.", "BoltzTraP2, band interpolation and Boltzmann transport (11 atoms, 32 bands, 232 irreducible k-points): 16 s on 4 vCPUs (AMD EPYC).", "BoltzTraP2, band interpolation and search for valleys (11 atoms, 32 bands, 232 irreducible k-points): 5 s on 4 vCPUs (AMD EPYC).", "Together these used 51 vCPU-minutes."]}}